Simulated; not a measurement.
{"formula": "CsPmGeBr6", "space_group": "P312", "property": "refractive index and optical absorption", "method": {"name": "r²SCAN+rVV10 by independent particles, moved to HSE06's gap, without excitons, local fields, phonons or spin–orbit coupling", "program": "our DFT code", "known_error": "We have no test with 4f electrons held in the core, and in our tests on 54 other crystals with direct gaps over 1.2 eV, it missed the refractive index measured below the gap by 3% on average."}, "notes": ["The 4f electrons of Pm are held in the core, so every transition from or to them is missing, and the real crystal can absorb light below these onsets.", "The onsets rest on HSE06's gap, which is too narrow in such halides, and leave out excitons, which lower a real edge and so take back part of that error. In our tests on five, that gap lay from 1.5 eV under the measured edge of absorption to 0.3 above it.", "Coordinates of k are in the reciprocal axes of the conventional cell.", "The remaining notes are on the crystal's structure and ground state.", "Pm is calculated as trivalent, with its 4f electrons held in the core, so their moment and levels are left out. Its PAW file is pslibrary's, regenerated with an added f projector that was set by agreement with VASP.", "The gap in r²SCAN+rVV10 is usually too narrow, but the 4f levels that are left out, above all Pr's and Tb's, can really lie inside a wide gap, and make the real one narrower still."], "values": {"refractive_index_at_long_wavelengths": 1.89, "electronic_permittivity": 3.55, "refractive_index_at_589_nm": 1.95, "refractive_index_at_589_nm_by_polarisation": {"across c": 1.97, "along c": 1.92}, "birefringence_at_long_wavelengths": 0.033, "birefringence_at_589_nm": 0.048, "abbe_number": 17, "onset_of_direct_absorption_at_1_per_μm_eV": 4.28, "onset_above_band_gap_eV": 0.02, "onset_of_direct_absorption_at_10_per_μm_eV": 4.33, "direct_absorption_at_589_nm_per_μm": 0, "efficiency_of_an_ideal_solar_cell_0.5_μm_thick_by_direct_absorption_percent": 0.0}, "structure": {"cell": {"a": 7.375, "c": 7.661}, "sites": [["Cs", "1a", 0, 0, 0], ["Pm", "1d", "1/3", "2/3", 0.5], ["Ge", "1f", "2/3", "1/3", 0.5], ["Br", "6l", 0.3845, 0.0073, 0.2839]], "relaxed_in": "r²SCAN+rVV10", "starting_structure": "a calculated one from the Alexandria database"}, "ground_state": {"method": "r²SCAN+rVV10", "program": "our DFT code", "energy_above_hull_meV_per_atom": 70, "magnetic_order_without_4f_moments": "none"}, "notes_on_the_results": {"notes": ["Every transition is moved up by 0.59 eV, which makes the least direct gap 4.28 eV, as in HSE06. That is also its band gap, to within 0.02 eV.", "The transition across r²SCAN+rVV10's least direct gap, at a point near k = (0.67, −0.33, 0.28), is allowed: its Kane energy 2|p|²/m is 2.04 eV, as a mean over polarisations (3.1 across c and 0.00 along c).", "Some polarisation reaches 1 per μm at 4.28 eV, and at 4.55 eV all of them do, a spread of 0.27 eV. By axis, it is first reached at 4.28 eV across c and 4.55 eV along c.", "Up to 11 eV, the mean ε₂, smoothed by 0.1 eV, has 5 peaks, of which the lowest in energy and the most prominent are 5.2 at 4.6 eV, 2.8 at 5.0 eV, 6.3 at 6.4 eV and 4.4 at 7.8 eV."]}, "run_times": {"this_property": ["Our DFT code, HSE06 single point with band energies (9 atoms, 3×3×3 k-mesh, bands at 6 k-points): 90 s on 16 vCPUs (Intel Xeon).", "Our DFT code, r²SCAN+rVV10 single point with independent-particle optics (9 atoms, 4×4×4 k-mesh, 104 bands, k·p interpolation between the k-points): 39 s on 4 vCPUs (Intel Xeon).", "Our DFT code, r²SCAN+rVV10 single point with independent-particle optics (9 atoms, 4×4×4 k-mesh, 1 k-point for the optics, 33 empty bands): 62 s on 4 vCPUs (Intel Xeon).", "Together these used 31 vCPU-minutes."]}}